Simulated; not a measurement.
{"formula": "PdCl2", "space_group": "P2_1/c", "property": "electric field gradients and quadrupole couplings", "method": {"name": "r²SCAN+rVV10", "program": "dft", "known_error": "In our tests on 74 crystals, 83 quadrupole couplings of various elements lay typically 10% from the measured ones, and within 25% four times in five, though small ones can be far off."}, "notes": ["The gradients are for atoms at rest. Vzz is the tensor's principal value of largest size. A coupling is the size of eQVzz/h, for the isotope's tabulated quadrupole moment Q (Stone, IAEA, INDC(NDS)-0833, 2021)."], "caution": "The crystal's structure or ground state is in some doubt; see the notes after the results.", "values": {"sites": {"Pd": {"Vzz_1e21_V_per_m2": null}, "Cl": {"Vzz_1e21_V_per_m2": -19.9, "asymmetry": 0.62, "Vzz_axis": "at 89° to its shortest bond (to Pd)", "isotope": "35Cl", "quadrupole_coupling_size_MHz": 39.2, "highest_NQR_line_MHz": 20.8}}}, "structure": {"cell": {"a": 5.518, "b": 3.83, "c": 6.456, "beta": 107.63}, "sites": [["Pd", "2a", 0, 0, 0], ["Cl", "4e", 0.2575, 0.243, 0.8145]], "relaxed_in": "r²SCAN+rVV10", "starting_structure": "a calculated one from the Materials Project"}, "ground_state": {"method": "r²SCAN+rVV10", "program": "dft", "energy_above_hull_meV_per_atom": 0, "magnetic_order": "none"}, "notes_on_the_results": {"notes": ["In 10²¹ V/m², Vzz comes out as −20.6 (asymmetry 0.02) at Pd. That isn't given as a value, since it's what is left of large parts that cancel, on which our codes have disagreed.", "By Löwdin's projections, Cl's p orbital along the axis of Vzz holds 1.97 electrons, and the two across it 1.67 each on average. These counts move charge from anions to cations, so they compare only between sites with like neighbours, and to about 0.03 electron. In our tests such counts followed large changes of a gradient, but not always those of about 10%.", "The remaining notes are on the crystal's structure and ground state.", "In our tests on compounds of Rh, Ir, Pd, Pt or Au with oxygen or a halogen, so narrow a gap in r²SCAN+rVV10 was typically 45 to 65% narrower than HSE06's, which may itself be too wide."]}, "run_times": {"this_property": ["r²SCAN+rVV10 single point with electric field gradients (6 atoms, 294 k-points): 9 s on 4 vCPUs (AMD EPYC).", "r²SCAN+rVV10 single point (6 atoms, 294 k-points): 23 s on 4 vCPUs (Intel Xeon).", "Together these used 2.1 vCPU-minutes."]}}